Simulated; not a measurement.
{"formula": "Hf2Ti3Bi2", "space_group": "C2/m", "property": "magnetic moments under pressure", "method": {"name": "r²SCAN, from cells of slightly less and more volume with the shape and atoms relaxed, at 0 K", "program": "dft", "known_error": "In our tests of r²SCAN on three strongly magnetic metals, the net moment's fall with pressure was within 12% of the measured one in two of them, but three times too small in YFe₂, and in 29 crystals whose d ln m/d ln V was 1 or more, another meta-GGA found no magnetic order in half, and typically differed by a factor of two in the rest."}, "notes": ["The values leave out spin–orbit coupling.", "The remaining notes are on the crystal's structure and ground state.", "r²SCAN can give a metal moments that are too large, or that the real one lacks, and can choose the wrong order."], "caution": "The crystal's structure or ground state is in some doubt; see the notes after the results.", "structure": {"cell": {"a": 10.773, "b": 3.892, "c": 7.467, "beta": 107.07}, "sites": [["Hf", "4i", 0.4158, 0, 0.2748], ["Ti", "2a", 0, 0, 0], ["Ti", "4i", 0.126, 0, 0.439], ["Bi", "4i", 0.313, 0, 0.8162]], "relaxed_in": "r²SCAN", "starting_structure": "a calculated one from the Alexandria database"}, "values": {"log_moment_slope_with_log_volume": 1.63, "hydrostatic_bulk_modulus_GPa": 95.4}, "ground_state": {"method": "r²SCAN", "program": "dft", "energy_above_hull_meV_per_atom": 20, "magnetic_order": "antiferromagnetic"}, "notes_on_the_results": {"notes": ["With 2% less and more volume (steps of 0.02 in ln V), and the shape and atoms relaxed, in the same magnetic order, the pressure changes by +2.00 and −1.82 GPa, which is a bulk modulus of 95.4 GPa. Each 1% of volume changes a by 0.37%, b by 0.33% and c by 0.36%, and the angles too.", "The integral of the spin density's size, which is 0.65 μB per atom, changes by −3.30% when squeezed and by +3.21% when stretched, so d ln m/d ln V is 1.63.", "The remaining notes are on the crystal's structure and ground state.", "In its magnetic order, a distortion shifts atoms by up to 0.02 Å, which is averaged out in the structure that is given."]}, "run_times": {"this_property": ["r²SCAN relaxation in a fixed cell, 9 runs (14 atoms, 336 k-points, spin-polarised): from 44 s (1 step) to 4.1 min (6 steps) on 16 vCPUs, summing to 20 min."]}}